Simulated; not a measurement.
{"formula": "Tl3TaSeS3", "space_group": "R3m", "property": "effective masses", "method": {"name": "r²SCAN+rVV10 without spin–orbit coupling or phonons, as the bare bands' conductivity masses, averaged over each edge's carriers at 300 K", "program": "The DFT code and BoltzTraP2 26.3.1", "known_error": "Without spin–orbit coupling, masses in compounds of Tl, Pb, Bi, Po or At can be far off, and in our tests on two lead chalcogenides were about four times the measured ones or more."}, "notes": ["A carrier's mass is the harmonic mean over directions.", "The distance to the next band is the least at one k-point, among the states within 0.1 eV of the edge.", "Spin–orbit coupling on its heavy atoms can change the masses markedly.", "Coordinates of k are in the reciprocal axes of the conventional cell.", "The remaining notes are on the crystal's structure and ground state.", "The gap in r²SCAN+rVV10 is typically 20 to 30% too narrow, by our tests.", "With spin–orbit coupling a gap in r²SCAN+rVV10 is usually too narrow, so it needn't be nearer the real one than the gap without."], "values": {"electron_mass_mₑ": 1.0, "electron_masses_by_direction_mₑ": {"in the ab plane": 1.7, "along c": 0.55}, "electron_density_of_states_mass_mₑ": 4.1, "effective_density_of_conduction_states_at_300_K_per_cm3": 2.1e+20, "conduction_bottom_at": "zone-boundary point k = (0.5, 0.5, 0)", "distance_to_the_next_conduction_band_eV": 0.02, "hole_mass_mₑ": 0.84, "hole_masses_by_direction_mₑ": {"in the ab plane": 0.71, "along c": 1.4}, "hole_density_of_states_mass_mₑ": 2.1, "effective_density_of_valence_states_at_300_K_per_cm3": 7.7e+19, "valence_top_at": "zone-boundary point k = (0.5, 0.5, 0)", "distance_to_the_next_valence_band_eV": 0.23}, "structure": {"cell": {"a": 10.676, "c": 6.968}, "sites": [["Tl", "9b", 0.1558, 0.8442, 0], ["Ta", "3a", 0, 0, 0.6367], ["Se", "3a", 0, 0, 0.2886], ["S", "9b", 0.2187, 0.7813, 0.4196]], "relaxed_in": "r²SCAN+rVV10", "starting_structure": "a calculated one from the Open Quantum Materials Database"}, "ground_state": {"method": "r²SCAN+rVV10", "program": "dft", "energy_above_hull_meV_per_atom": 0, "magnetic_order": "none"}, "run_times": {"this_property": ["r²SCAN+rVV10 single point with band energies (8 atoms, 54 k-points, bands at 38 k-points): 21 s on 4 vCPUs (Intel Xeon).", "r²SCAN+rVV10 single point with band energies, 5 runs (8 atoms, 54 k-points): from 9 s (bands at 257 k-points) to 41 s (bands at 320 k-points) on 16 vCPUs, summing to 1.9 min.", "BoltzTraP2, band interpolation and Boltzmann transport (8 atoms, 5 bands, 727 irreducible k-points): 16 s on 4 vCPUs (AMD EPYC).", "Together these used 32 vCPU-minutes."]}}